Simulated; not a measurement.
{"formula": "UNiAl", "space_group": "P-62m", "property": "plasma frequency and Fermi velocity", "method": {"name": "r²SCAN", "program": "The DFT code and BoltzTraP2 26.3.1", "known_error": "In our tests on 28 metals, its plasma frequencies missed the measured ones by 13% in the median and were mostly too high, most of all in the magnets Fe and FeSn, at 1.7 and 2.6 times the measured."}, "notes": ["BoltzTraP2 interpolated the bands from 283 irreducible k-points. The sums over the Fermi surface are at 300 K, without spin–orbit coupling. The plasma frequency is Drude's, unscreened. All electrons are taken to have one mean free path λ, which isn't calculated. Correlations that make electrons heavier are left out.", "In reality an actinide's 5f bands are much changed by spin–orbit coupling and by correlation, which are left out, so these figures are only a rough guide wherever those bands reach the Fermi level.", "These are the figures of the magnetic order that is given, and can change much with that order.", "The remaining notes are on the crystal's structure and ground state.", "A partly filled 5f shell has several states in r²SCAN, and a calculation can end in one that is up to 0.1 eV per atom above the lowest, with another gap and another ranking of the magnetic orders. In our tests, r²SCAN's volumes for metals with moments on uranium ran from 4% too small to 7% too large.", "DFT can miss strong correlation in the 5f bands of uranium, so the real states at the Fermi level may be quite different.", "r²SCAN can give a metal moments that are too large, or that the real one lacks, and can choose the wrong order."], "caution": "The crystal's structure or ground state is in some doubt; see the notes after the results.", "values": {"plasma_frequency_eV": 1.63, "rms_fermi_velocity_1e5_m_per_s": 1.91, "resistivity_times_mean_free_path_1e-16_ohm_m2": 37.5, "lowest_plasma_frequency_eV": 1.3, "highest_plasma_frequency_eV": 2.15, "resistivity_times_mean_free_path_along_best_axis_1e-16_ohm_m2": 20.0, "resistivity_times_mean_free_path_along_worst_axis_1e-16_ohm_m2": 66.3}, "structure": {"cell": {"a": 6.767, "c": 3.985}, "sites": [["U", "3f", 0.4289, 0, 0], ["Ni", "1a", 0, 0, 0], ["Ni", "2d", "1/3", "2/3", 0.5], ["Al", "3g", 0.7688, 0, 0.5]], "relaxed_in": "r²SCAN", "starting_structure": "a calculated one from the Materials Project"}, "ground_state": {"method": "r²SCAN", "program": "dft", "energy_above_hull_meV_per_atom": 77, "magnetic_order": "antiferromagnetic"}, "notes_on_the_results": {"notes": ["The plasma frequency is 1.30 eV in the ab plane and 2.15 along c, with a root mean square of 1.63. On their own k-mesh, these sums have 0.49 states per eV and atom at the Fermi level.", "The resistivity times λ is 66.3 × 10⁻¹⁶ Ω m² in the ab plane and 20.0 along c, with a harmonic mean of 37.5.", "The remaining notes are on the crystal's structure and ground state.", "The ground state's moments on uranium are the spins alone, without the orbital moments that spin–orbit coupling brings. The real moments on uranium, and their order, may be quite different, and in many such metals they vanish.", "In its magnetic order, a distortion strains the crystal by up to 0.2% and shifts atoms by up to 0.01 Å, which is averaged out in the structure that is given.", "Spin–orbit coupling takes the ground state's density of states at the Fermi level from 0.52 to 0.71 per eV per atom. So large a change may come from a sharp peak, and is then unreliable."]}, "run_times": {"this_property": ["r²SCAN single point with band energies, 5 runs (18 atoms, 512 k-points, spin-polarised): from 6.5 min (bands at 48 k-points) to 9.6 min (bands at 283 k-points) on 16 vCPUs (AMD EPYC), summing to 40 min.", "BoltzTraP2, band interpolation and Boltzmann transport, 3 runs (18 atoms, 28 bands): from 5 s (283 irreducible k-points) to 8 s (120 irreducible k-points) on 4 vCPUs (AMD EPYC), summing to 20 s.", "Together these used 11 vCPU-hours."]}}